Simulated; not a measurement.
{"formula": "Sr2NiPt", "space_group": "Amm2", "property": "optical response and colour of a metal", "method": {"name": "r²SCAN", "program": "dft", "known_error": "In our tests on 21 metals, its reflectance near 633 nm missed the measured one by 4 percentage points in the median, but by 19 to 28 in copper, TiN and AuAl₂, and in an earlier test by 38 in VN."}, "notes": ["The spectrum is that of independent particles, without local fields or spin–orbit coupling. The free electrons' damping isn't calculated, but taken as 0.1 eV. The transitions between bands are smeared by 0.1 eV, and their lifetimes, which would smooth peaks and dips, are left out.", "A reflectance is a flat surface's at normal incidence, and the colour is that of its mirror reflection in daylight. They and ε are means over polarisations. The film is free-standing and has that mean ε, and the sunlight is AM1.5G. The sphere is far smaller than the wavelength, and a value for a range is a mean over photon energy. The dip is the lowest clear local minimum from 390 to 750 nm, and its place is only rough.", "The lowest plasmon is taken as the first energy at which ε₁ rises through zero with an ε₂ under 2, or under 5 if that zero is sharp. The strongest peak of energy loss can lie far higher."], "structure": {"cell": {"a": 4.393, "b": 4.511, "c": 10.768}, "sites": [["Sr", "2a", 0, 0, 0], ["Sr", "2b", 0.5, 0, 0.2863], ["Ni", "2a", 0, 0, 0.6848], ["Pt", "2b", 0.5, 0, 0.5923]], "relaxed_in": "r²SCAN", "starting_structure": "a calculated one from the Alexandria database"}, "values": {"unscreened_plasma_energy_of_free_electrons_eV": 2.74, "least_unscreened_plasma_energy_over_polarisations_eV": 2.07, "polarisation_of_plasmon_and_onset": "along a", "lowest_plasmon_eV": 7.41, "interband_onset_eV": null, "reflectance_percent": {"450 nm": 43, "550 nm": 41, "633 nm": 42, "650 nm": 42}, "permittivity_at_633_nm": {"ε1": 2.0, "ε2": 12}, "dip_in_reflectance": {"wavelength_nm": 530, "reflectance_percent": 41}, "interband_ε2": {"0.5 eV": 34, "0.75 eV": 22, "1 eV": 18, "1.25 eV": 17, "1.5 eV": 14, "2 eV": 12, "3 eV": 8.2, "5 eV": 5.2}, "colour_CIELAB": {"L*": 71, "a*": 1, "b*": -1, "C*": 2}, "sunlight_absorbed_by_an_opaque_piece_percent": 53, "daylight_through_a_10_nm_film_percent": 37, "width_of_hyperbolic_range_eV": 0.0, "absorption_of_a_small_sphere_in_water_um2_per_um3": {"400 to 700 nm": 19, "700 to 1350 nm": 8.4}, "mean_interband_ε2_from_800_to_2500_nm": 20}, "ground_state": {"method": "r²SCAN", "program": "dft", "energy_above_hull_meV_per_atom": 80, "magnetic_order": "none"}, "notes_on_the_results": {"notes": ["The free electrons' plasma energy is 2.74 eV (3.3 along a, 2.1 along b and 2.7 along c). The plasmon is given for light polarised along a, where the crystal conducts best. With the transitions between bands, the lowest plasmon lies at 7.41 eV, where that polarisation's ε₁ rises through zero and ε₂, with the free electrons' part, is 1.3. By axis, the lowest plasmons are: 7.41 eV along a, 7.98 eV (a zero at 0.48 eV is too damped) along b and 7.70 eV (a zero at 0.94 eV is too damped) along c.", "For light polarised along a, the ε₂ of the transitions between bands is already over 1 at 0.3 eV, the lowest energy that is looked at, so no onset is given. A clear window, in which it stays under 1 just above the plasmon, is looked for only where the plasmon lies under 5 eV.", "At 633 nm, by axis, ε is −1.8 + 16i along a, 1.4 + 11i along b and 6.4 + 8.7i along c. Depending on the polarisation, it reflects 52% along a, 41% along b and 34% along c, a contrast of 19 points by the unrounded values.", "The absorption of a small sphere of it in water has no strong, clear peak between 0.5 and 5 eV, but rises to 88 μm² per μm³ by 5 eV. The sphere's plasmon needs ε₁ near −3.5 and a small ε₂.", "From 0.48 eV to 5.06 eV, ε₁ is negative for one polarisation and positive for another, and that is the widest of several such stretches. But to count as hyperbolic it has to be larger in size than ε₂ in both, and no such range is 0.05 eV wide. Within that stretch it comes nearest at 0.72 eV, where ε is −21 + 39i along a, 9.3 + 18i along b and −3.8 + 18i along c."]}, "run_times": {"this_property": ["r²SCAN single point with independent-particle optics (4 atoms, 576 k-points, 288-point k-mesh for the optics, 79 bands, k·p interpolation between the k-points): 91 s on 4 vCPUs (Intel Xeon)."]}}